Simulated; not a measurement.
{"formula": "TlMgAuSe2", "space_group": "P2/c", "property": "orbital make-up of the electronic states", "method": {"name": "r²SCAN+rVV10, with Löwdin's projections of the states", "program": "our DFT code", "known_error": "In our tests on 61 crystals, our DFT code and VASP agreed within 0.05 eV on a centre and 1 point on a share nine times in ten, but another choice of orbitals often changes a share by 10 to 60% of itself, and typically moves a centre by 0.1 eV, or by 0.3 for an early metal's d and 0.7 for a metal's p."}, "notes": ["Our DFT code projects the states on free atoms' orbitals, made orthogonal by Löwdin's method, and our own script averages over energy, so counts and shares are approximate.", "A shell's centre is the mean energy of the middle 80% of its filled states, over all its element's atoms, and its marks are the means around their 10% and 90% points. Its count includes its share of the bonds, so a formally empty shell has one too.", "Energies are from the valence-band top, and states are counted down to −12 eV, or −17 for Tl 6s, Tl 6p and Se 4p. A shell may have gaps between its marks, so its centre is a mean and needn't be a level. Weight in a distant band can pull a mark far out, and the centre too.", "The shares of the highest filled and the lowest empty state are means over any states that are degenerate with them. Those within 0.3 eV can differ, since a flatter band nearby can outweigh that state.", "The rest of the states lies in shells that aren't named, such as most elements' outer s, or in no orbital, as between the atoms. Most metals' empty p shells aren't projected on, so their neighbours' counts and shares take in part of that weight.", "These states are calculated without spin–orbit coupling, which would split Au 5d, Se 4p and Tl 6p.", "The remaining notes are on the crystal's structure and ground state.", "The gap in r²SCAN+rVV10 is typically 20 to 30% too narrow, by our tests.", "With spin–orbit coupling a gap in r²SCAN+rVV10 is usually too narrow, so it needn't be nearer the real one than the gap without."], "values": {"filled_shells": {"Tl 6s": {"electrons_per_atom": 1.9, "centre_eV": -4.59, "lower_mark_eV": -6.0, "upper_mark_eV": -1.2}, "Tl 6p": {"electrons_per_atom": 0.9, "centre_eV": null, "lower_mark_eV": null, "upper_mark_eV": -1.1}, "Au 5d": {"electrons_per_atom": 9.6, "centre_eV": -3.36, "lower_mark_eV": -4.7, "upper_mark_eV": -1.6}, "Se 4p": {"electrons_per_atom": 4.9, "centre_eV": -2.28, "lower_mark_eV": -5.0, "upper_mark_eV": -0.6}}, "shares_within_0.3_eV_of_the_valence_band_top_percent": {"Se 4p": 73, "Au 5d": 12, "Tl 6s": 9, "Tl 6p": 1, "the rest": 4}, "shares_within_0.3_eV_of_the_conduction_band_bottom_percent": {"Tl 6p": 66, "Se 4p": 10, "Au 5d": 2, "the rest": 22}, "shares_of_the_highest_filled_state_percent": {"Se 4p": 76, "Tl 6s": 12, "Au 5d": 8, "Tl 6p": 1, "the rest": 2}, "shares_of_the_lowest_empty_state_percent": {"Tl 6p": 70, "Se 4p": 8, "Au 5d": 1, "the rest": 21}}, "structure": {"cell": {"a": 7.209, "b": 5.628, "c": 6.808, "beta": 106.64}, "sites": [["Tl", "2e", 0, 0.3235, 0.25], ["Mg", "2f", 0.5, 0.9901, 0.25], ["Au", "2b", 0.5, 0.5, 0], ["Se", "4g", 0.2562, 0.1882, 0.9313]], "relaxed_in": "r²SCAN+rVV10", "starting_structure": "a calculated one from the Alexandria database"}, "ground_state": {"method": "r²SCAN+rVV10", "program": "our DFT code", "energy_above_hull_meV_per_atom": 71, "magnetic_order": "none"}, "notes_on_the_results": {"notes": ["Part of Tl 6p lies far down, among the s bands, which pull its lower mark down to −12.7 eV, and can pull its centre too, which comes out at −4.27 eV, so neither is given as a value."]}, "run_times": {"this_property": ["Our DFT code, r²SCAN+rVV10 single point with density of states (10 atoms, 80 k-points, 720-point k-mesh for the density of states): 29 s on 16 vCPUs (Intel Xeon)."]}}